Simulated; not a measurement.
{"formula": "CuHgNiF6", "space_group": "P4_2nm", "property": "magnetic ground state among collinear orders", "method": {"name": "r²SCAN+U (U = 3 eV on Cu and 2.4 eV on Ni)", "program": "dft", "known_error": "On oxides and halides with a U in our tests, it told rightly whether a magnet has a net moment or is an antiferromagnet in 158 of 184, missed measured ordered moments by 0.3 μB on average, and gave an order to 10 of 11 that really have none. Its competing phases and elements may have used any of our builds. Put on one zero, their energies agreed within 0.13 meV per atom in nine of ten, but about one magnetic run in fifty ended in another state."}, "notes": ["The moments are spins alone, and a site's is that within a sphere whose radius is about 0.4 of its atom's shortest bond.", "The values with spin–orbit coupling rest on a further run, with no atom moved and the spins started along c. All the others leave it out.", "In our tests on five chlorides and bromides, the gap in r²SCAN with a U was up to 1.5 eV too narrow. We have tested no fluoride, whose gap may be several eV too narrow.", "Where Cu is beyond divalent, the gap and the moments can be false: r²SCAN with a U gave both to LaCuO₃, whose films are paramagnetic metals (Wang et al., arXiv:2504.07369, 2025)."], "caution": "Some of these results are doubtful; see the notes after them.", "values": {"magnetic_order": "ferrimagnetic", "kind_of_order_is_decided_in_this_method": false, "net_moment_μB_per_formula_unit": 1.0, "magnetisation_T": 0.1, "site_moments_μB": {"Cu": -0.81, "Ni": 1.73}, "with_spin_orbit": {"sizes_of_spin_moments_μB": {"Cu": 0.81, "Ni": 1.73}, "net_spin_moment_μB_per_formula_unit": 1.0}, "without_it_on_the_same_k_points": {"sizes_of_spin_moments_μB": {"Cu": 0.81, "Ni": 1.73}, "net_spin_moment_μB_per_formula_unit": 1.0}, "list_of_orders": [{"order": "the ground state's order (spins opposed in all of the Cu–Ni pairs at 3.39 Å, all at 3.76 Å and none of the Cu–Cu pairs at 4.81 Å)", "energy_meV_per_magnetic_atom": -22}, {"order": "spins opposed in none of the Cu–Ni pairs at 3.39 Å, all at 3.76 Å and none of the Cu–Cu pairs at 4.81 Å", "energy_meV_per_magnetic_atom": -22}, {"order": "spins opposed in none of the Cu–Ni pairs at 3.39 Å, half at 3.76 Å and all of the Cu–Cu pairs at 4.81 Å", "energy_meV_per_magnetic_atom": -16.1}, {"order": "parallel spins", "energy_meV_per_magnetic_atom": 0}]}, "structure": {"cell": {"a": 4.811, "c": 9.962}, "sites": [["Cu", "2a", 0, 0, 0], ["Hg", "2a", 0, 0, 0.3288], ["Ni", "2a", 0, 0, 0.66], ["F", "4c", 0.1781, 0.1781, 0.8237], ["F", "4c", 0.2132, 0.2132, 0.1463], ["F", "4c", 0.218, 0.218, 0.5134]], "relaxed_in": "r²SCAN+U (U = 3 eV on Cu and 2.4 eV on Ni)", "starting_structure": "a calculated one from the Alexandria database"}, "ground_state": {"method": "r²SCAN+U", "program": "dft", "energy_above_hull_meV_per_atom": 53}, "notes_on_the_results": {"notes": ["By their coarse meshes of k-points, the list's energies can be several meV off.", "The magnetic order is undecided, since the lowest states are too close to rank with confidence. One of them has opposed spins and no net moment, and the values are for another. Spins are opposed in all of the Cu–Ni pairs at 3.39 Å and in all at 3.76 Å.", "This is the lowest state found from 15 collinear starts. The list's distances and energies, per Cu or Ni atom, are from rougher runs with fewer k-points, on the structure relaxed from parallel spins. With the two compared states relaxed and with the full k-points, this state lies 23 meV per Cu or Ni atom below parallel spins. The list leaves out further states, from −15.1 up.", "The electrons with a U may settle in several states, and this is the lowest that a search found in this cell."]}}